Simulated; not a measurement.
{"formula": "CaLaCu10", "space_group": "Pmmm", "property": "plasma frequency and Fermi velocity", "method": {"name": "r²SCAN", "program": "The DFT code and BoltzTraP2 26.3.1", "known_error": "In our tests on 28 metals, its plasma frequencies missed the measured ones by 13% in the median and were mostly too high, most of all in the magnets Fe and FeSn, at 1.7 and 2.6 times the measured."}, "notes": ["BoltzTraP2 interpolated the bands from 3536 irreducible k-points. The sums over the Fermi surface are at 300 K, without spin–orbit coupling. The plasma frequency is Drude's, unscreened. All electrons are taken to have one mean free path λ, which isn't calculated. Correlations that make electrons heavier are left out."], "values": {"plasma_frequency_eV": 4.62, "rms_fermi_velocity_1e5_m_per_s": 5.24, "resistivity_times_mean_free_path_1e-16_ohm_m2": 13.3, "lowest_plasma_frequency_eV": 3.5, "highest_plasma_frequency_eV": 6.04, "resistivity_times_mean_free_path_along_best_axis_1e-16_ohm_m2": 8.67, "resistivity_times_mean_free_path_along_worst_axis_1e-16_ohm_m2": 20.3}, "structure": {"cell": {"a": 4.028, "b": 5.106, "c": 8.813}, "sites": [["Ca", "1a", 0, 0, 0], ["La", "1g", 0, 0.5, 0.5], ["Cu", "1d", 0.5, 0, 0.5], ["Cu", "1f", 0.5, 0.5, 0], ["Cu", "2q", 0, 0, 0.3282], ["Cu", "2r", 0, 0.5, 0.1619], ["Cu", "4v", 0.5, 0.2497, 0.2476]], "relaxed_in": "r²SCAN", "starting_structure": "a calculated one from the Alexandria database"}, "ground_state": {"method": "r²SCAN", "program": "dft", "energy_above_hull_meV_per_atom": 0, "magnetic_order": "none"}, "notes_on_the_results": {"notes": ["The plasma frequency is 6.04 eV along a, 3.91 along c and 3.50 along b, with a root mean square of 4.62. On their own k-mesh, these sums have 0.45 states per eV and atom at the Fermi level.", "The resistivity times λ is 8.67 × 10⁻¹⁶ Ω m² along a, 16.5 along c and 20.3 along b, with a harmonic mean of 13.3."]}, "run_times": {"this_property": ["r²SCAN single point with band energies, 15 runs (12 atoms, 252 k-points): from 11 s (bands at 80 k-points) to 43 s (bands at 320 k-points) on 16 vCPUs, summing to 5.2 min.", "BoltzTraP2, band interpolation and Boltzmann transport, 4 runs (12 atoms, 8 bands): from 4 s (80 irreducible k-points) to 12 s (1,320 irreducible k-points) on 4 vCPUs (AMD EPYC), summing to 28 s.", "BoltzTraP2, band interpolation and Boltzmann transport (12 atoms, 8 bands, 3,536 irreducible k-points): 49 s on 32 vCPUs (AMD EPYC).", "Together these used 1.9 vCPU-hours."]}}